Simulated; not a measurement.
{"formula": "Mn6AlP4", "space_group": "P-6m2", "property": "magnetic ground state among collinear orders", "method": {"name": "r²SCAN", "program": "dft", "known_error": "On metals of V to Ni other than oxides and halides in our tests, it told rightly whether a magnet has a net moment or is an antiferromagnet in 82 of 96, made strong magnets' net moments 14% too large on average, and gave moments to 13 of 22 that have no magnetic order. Its competing phases and elements may have used any of our builds. Put on one zero, their energies agreed within 0.13 meV per atom in nine of ten, but about one magnetic run in fifty ended in another state."}, "notes": ["The moments are spins alone, and a site's is that within a sphere whose radius is about 0.4 of its atom's shortest bond.", "A label such as Mn1 counts that element's sites, in the structure's order.", "Plain r²SCAN's moments in the antiferromagnetic metals that we tested were about right where the measured ones are large, but 1 to 2 μB too high where those are about 2 μB or less. Plain r²SCAN also gives moments, small or large, to many metals that have no magnetic order."], "caution": "Some of these results are doubtful; see the notes after them.", "structure": {"cell": {"a": 6.967, "c": 3.3}, "sites": [["Mn", "3j", 0.533, 0.467, 0], ["Mn", "3k", 0.1978, 0.8022, 0.5], ["Al", "1a", 0, 0, 0], ["P", "1c", "1/3", "2/3", 0], ["P", "3k", 0.8227, 0.1773, 0.5]], "relaxed_in": "r²SCAN", "starting_structure": "a calculated one from the Alexandria database"}, "values": {"magnetic_order": "antiferromagnetic", "kind_of_order_is_decided_in_this_method": false, "net_moment_μB_per_formula_unit": 0.0, "site_moments_μB": {"Mn1": [2.82, -2.82, 2.75, -2.75], "Mn2": [2.44, -2.44, 2.22, -2.22], "P1": [0.14, -0.14], "P2": [0.13, -0.13, 0.0]}, "list_of_orders": [{"order": "the ground state's order (spins opposed in none of the Mn1–Mn2 pairs at 2.69 Å and 2/3 of the Mn1–Mn1 pairs at 2.78 Å)", "energy_meV_per_magnetic_atom": -30}, {"order": "spins opposed in 1/3 of the Mn1–Mn2 pairs at 2.69 Å and none of the Mn1–Mn1 pairs at 2.78 Å", "energy_meV_per_magnetic_atom": -1.0}, {"order": "parallel spins", "energy_meV_per_magnetic_atom": 0}, {"order": "spins opposed in all of the Mn1–Mn2 pairs at 2.69 Å and none of the Mn1–Mn1 pairs at 2.78 Å", "energy_meV_per_magnetic_atom": 50}]}, "ground_state": {"method": "r²SCAN", "program": "dft", "energy_above_hull_meV_per_atom": 106}, "notes_on_the_results": {"notes": ["By their coarse meshes of k-points, the list's energies can be several meV off.", "The magnetic order is undecided, since the lowest states are too close to rank with confidence. One of them has a net moment of 6.9 μB per formula unit, and the values are for another. Spins are parallel out to 2.69 Å, and opposed in 2/3 of the Mn1–Mn1 pairs at 2.79 Å and in none of the Mn2–Mn2 pairs at 2.83 Å. The spins form (100) layers 1.6 to 2.2 Å apart, three up and three down.", "This is the lowest state found from 20 collinear starts. The list's distances and energies, per Mn, are from rougher runs with fewer k-points, on the structure relaxed from parallel spins. With the two compared states relaxed and with the full k-points, this state lies 34 meV per Mn below parallel spins. The list leaves out further states, from +8.1 up.", "By our own fit to the orders' energies, the couplings compete. So a non-collinear order, which this search leaves out, may be lower.", "In its magnetic order, a distortion strains the crystal by up to 0.5% and shifts atoms by up to 0.03 Å, which is averaged out in the structure that is given."]}}